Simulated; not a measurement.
{"formula": "HfGa2Al", "space_group": "I4/mmm", "property": "orbital make-up of the electronic states", "method": {"name": "r²SCAN, with Löwdin's projections of the states", "program": "our DFT code", "known_error": "In our tests on 61 crystals, our DFT code and VASP agreed within 0.05 eV on a centre and 1 point on a share nine times in ten, but another choice of orbitals often changes a share by 10 to 60% of itself, and typically moves a centre by 0.1 eV, or by 0.3 for an early metal's d and 0.7 for a metal's p."}, "notes": ["Our DFT code projects the states on free atoms' orbitals, made orthogonal by Löwdin's method, and our own script averages over energy, so counts and shares are approximate.", "A shell's centre is the mean energy of the middle 80% of its filled states, over all its element's atoms, and its marks are the means around their 10% and 90% points. Its count includes its share of the bonds, so a formally empty shell has one too.", "Energies are from the Fermi level, and states are counted down to −17 eV. A shell may have gaps between its marks, so its centre is a mean and needn't be a level. Weight in a distant band can pull a mark far out, and the centre too.", "Densities of states are of both spins, and are converged to about 5%, except beside narrow peaks and in dips. Those at the Fermi level are averaged over about 0.1 eV, so beside a steep edge they take in its tail.", "The rest of the states lies in shells that aren't named, such as most elements' outer s, or in no orbital, as between the atoms. Most metals' empty p shells aren't projected on, so their neighbours' counts and shares take in part of that weight.", "These states are calculated without spin–orbit coupling, which would split Hf 5d."], "values": {"filled_shells": {"Hf 5d": {"electrons_per_atom": 3.5, "centre_eV": -2.33, "lower_mark_eV": -6.3, "upper_mark_eV": -0.4}, "Ga 4s": {"electrons_per_atom": 1.0, "centre_eV": -6.67, "lower_mark_eV": -10.1, "upper_mark_eV": -2.8}, "Ga 4p": {"electrons_per_atom": 2.2, "centre_eV": -3.64, "lower_mark_eV": -8.4, "upper_mark_eV": -0.9}, "Al 3p": {"electrons_per_atom": 1.8, "centre_eV": -4.02, "lower_mark_eV": -8.9, "upper_mark_eV": -1.2}}, "states_at_the_fermi_level_per_eV_per_atom": 0.26, "mean_states_per_eV_per_atom_in_ranges_from_the_fermi_level": {"−1.5 to 0 eV": 0.46, "−0.3 to 0 eV": 0.3, "0 to 0.3 eV": 0.24, "0 to 1.5 eV": 0.25}, "shares_at_the_fermi_level_percent": {"Hf 5d": 59, "Ga 4p": 25, "Al 3p": 9, "Ga 4s": 2, "the rest": 6}, "states_at_the_fermi_level_per_eV_per_atom_of_its_element": {"Hf 5d": 0.61, "Ga 4s": 0.012, "Ga 4p": 0.13, "Al 3p": 0.089}}, "structure": {"cell": {"a": 3.896, "c": 8.805}, "sites": [["Hf", "2a", 0, 0, 0], ["Ga", "4d", 0, 0.5, 0.25], ["Al", "2b", 0, 0, 0.5]], "relaxed_in": "r²SCAN", "starting_structure": "a calculated one from the Open Quantum Materials Database"}, "ground_state": {"method": "r²SCAN", "program": "our DFT code", "energy_above_hull_meV_per_atom": 71, "magnetic_order": "none"}, "notes_on_the_results": {"notes": ["Within 1.5 eV of the Fermi level the density of states, per eV and atom and averaged over about 0.1 eV, is highest (0.74) at the lower end of that range. Within 1.5 eV of the Fermi level it is lowest (0.17) at +0.70 eV.", "The remaining notes are on the crystal's structure and ground state.", "The crystal lies 71 meV per atom above another structure of this formula, one built by analogy with a form of ZrGa₂Al, in space group I-4m2."]}, "run_times": {"this_property": ["Our DFT code, r²SCAN single point with density of states (4 atoms, 10×10×10 k-mesh, 18×18×18 k-mesh for the density of states): 33 s on 4 vCPUs (Intel Xeon)."]}}